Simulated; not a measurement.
{"formula": "SrYCuSe2S", "space_group": "Cmcm", "property": "effective masses", "method": {"name": "r²SCAN without spin–orbit coupling or phonons, as the bare bands' conductivity masses, averaged over each edge's carriers at 300 K", "program": "The DFT code and BoltzTraP2 26.3.1", "known_error": "In our tests against HSE06 with spin–orbit coupling, r²SCAN's mean masses were 8% off for the electrons of 12 semiconductors and 13% off for the holes of nine, which were mostly too light."}, "notes": ["A carrier's mass is the harmonic mean over directions.", "The distance to the next band is the least at one k-point, among the states within 0.1 eV of the edge.", "Coordinates of k are in the reciprocal axes of the conventional cell.", "The remaining notes are on the crystal's structure and ground state.", "r²SCAN puts Cu's and Ag's filled d levels too high, so such a compound's gap is typically 0.6 to 1.1 eV too narrow, and can close."], "structure": {"cell": {"a": 4.041, "b": 13.399, "c": 10.32}, "sites": [["Sr", "4c", 0, 0.2613, 0.25], ["Y", "4a", 0, 0, 0], ["Cu", "4c", 0, 0.5253, 0.25], ["Se", "8f", 0, 0.3586, 0.5661], ["S", "4c", 0, 0.9294, 0.25]], "relaxed_in": "r²SCAN", "starting_structure": "a calculated one from the Open Quantum Materials Database"}, "values": {"electron_mass_mₑ": 0.57, "electron_masses_by_direction_mₑ": {"along a": 0.36, "along b": 0.72, "along c": 0.93}, "electron_density_of_states_mass_mₑ": 0.61, "effective_density_of_conduction_states_at_300_K_per_cm3": 1.2e+19, "conduction_bottom_at": "zone-boundary point k = (0, 1, 0)", "distance_to_the_next_conduction_band_eV": 0.44, "hole_mass_mₑ": 0.91, "hole_masses_by_direction_mₑ": {"along a": 0.53, "along b": 1.3, "along c": 1.5}, "hole_density_of_states_mass_mₑ": 1.0, "effective_density_of_valence_states_at_300_K_per_cm3": 2.6e+19, "valence_top_at": "Γ", "distance_to_the_next_valence_band_eV": 0.0}, "ground_state": {"method": "r²SCAN", "program": "dft", "energy_above_hull_meV_per_atom": 0, "magnetic_order": "none"}, "run_times": {"this_property": ["r²SCAN single point with band energies (12 atoms, 48 k-points, bands at 48 k-points): 17 s on 4 vCPUs (AMD EPYC).", "r²SCAN single point with band energies, 5 runs (12 atoms, 48 k-points): from 10 s (bands at 141 k-points) to 15 s (bands at 320 k-points) on 16 vCPUs (AMD EPYC), summing to 63 s.", "BoltzTraP2, band interpolation and Boltzmann transport (12 atoms, 6 bands, 579 irreducible k-points): 14 s on 4 vCPUs (AMD EPYC).", "Together these used 19 vCPU-minutes."]}}